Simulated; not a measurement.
{"formula": "Sr2Mn(OH)6", "space_group": "P2_1/c", "property": "Bader charges", "method": {"name": "r²SCAN+U (U = 1.7 eV on Mn), with Bader's analysis of the density", "program": "our DFT code", "known_error": "In our tests on over 100 crystals, our DFT code's and VASP's mean charges of an element differed by 0.01 e in the median, and by about 0.3 e at most, in perchlorates, where our DFT code's match a calculation with all the electrons."}, "notes": ["A Bader charge is not an oxidation state: in a salt it's usually smaller, and in an alloy it also counts how the atoms share the space.", "Our own script averages the atoms' charges, and gives any maximum of the density on a bond between two like atoms of a non-metal or metalloid to those atoms.", "The remaining notes are on the crystal's structure and ground state.", "In our tests on oxides of divalent Mn or Ni, the gap in r²SCAN with a U was mostly too narrow, by up to 1.8 eV.", "r²SCAN+U can choose the wrong magnetic order, or give one to a crystal that really has none."], "values": {"mean_charges_e": {"Sr": 1.66, "Mn": 1.52, "O": -1.36, "H": 0.55}, "mean_basin_volumes_Å3": {"Sr": 16.4, "Mn": 10.1, "O": 15.4, "H": 2.1}}, "structure": {"cell": {"a": 5.802, "b": 6.238, "c": 9.996, "beta": 125}, "sites": [["Sr", "4e", 0.2799, 0.0744, 0.747], ["Mn", "2a", 0, 0, 0], ["O", "4e", 0.1428, 0.0354, 0.2546], ["O", "4e", 0.229, 0.711, 0.0532], ["O", "4e", 0.3812, 0.2081, 0.0577], ["H", "4e", 0.2947, 0.5673, 0.8146], ["H", "4e", 0.309, 0.6996, 0.9914], ["H", "4e", 0.287, 0.1856, 0.4713]], "relaxed_in": "r²SCAN+U (U = 1.7 eV on Mn)", "starting_structure": "a measured one from the Crystallography Open Database"}, "ground_state": {"method": "r²SCAN+U", "program": "our DFT code", "energy_above_hull_meV_per_atom": 0, "magnetic_order": "antiferromagnetic"}, "run_times": {"this_property": ["Our DFT code, r²SCAN+U single point with Bader charges (30 atoms, 140 k-points, spin-polarised): 54 s on 16 vCPUs (AMD EPYC)."]}}